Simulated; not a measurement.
{"formula": "TmPtSb", "space_group": "F-43m", "property": "phonon spectrum", "method": {"name": "harmonic phonons by finite displacements in r²SCAN", "program": "Our DFT code for the forces and phonopy 4.13 for the interpolation, with our own scripts for the force constants and sums", "known_error": "In our tests of r²SCAN on insulators without moments, the highest optical frequency at Γ, without any longitudinal shift, was typically 1.3% from the measured one (91 crystals) and the entropy at 298 K 1.2% (62), with nine in ten within about 6 and 4%, but one soft polar mode was 30% too low."}, "notes": ["The force constants are from frozen waves at 6 distinct wavevectors, on a superlattice that is at least 13 Å across.", "The sums over the modes are given whether or not the crystal survives to each temperature, and leave out anharmonicity and thermal expansion.", "The sums also lack the part of the 4f electrons that are held in the core.", "An instability between the calculated wavevectors could be missed, as could a weak one to a uniform strain.", "The Debye temperature is that of a Debye spectrum with the same mean frequency, and can lie far from the usual one, which rests on the sound waves.", "The dispersion's lines are in the reciprocal axes of the conventional cell, and run from Γ up to the wave that doubles the primitive cell. A point with * is interpolated, which is least sure for the lowest branches, and can make a real mode imaginary. Without the LO–TO splitting, its longitudinal modes may be too low at ζ = 0, and any interpolated point is less sure.", "Our tests of these vibrations against measurement had no crystal with a partly filled 4f shell in the core.", "The values leave out spin–orbit coupling.", "The remaining notes are on the crystal's structure and ground state.", "Tm is calculated as trivalent, with its 4f electrons held in the core, so their moment and levels are left out. Its PAW file is pslibrary's, regenerated with an added f projector that was set by agreement with VASP.", "Tm's empty 4f level may really lie below the conduction band, and narrow the gap.", "The ground state's band edges weren't searched for again with spin–orbit coupling, so its gap with that may be too wide. The ground state's two gaps alone don't show whether spin–orbit coupling has inverted the bands.", "With spin–orbit coupling a gap in r²SCAN is usually too narrow, unless the bands are inverted, so it needn't be nearer the real one than the gap without.", "The ground state's values with spin–orbit coupling are our DFT code's without it, plus the changes that VASP finds in r²SCAN, since our DFT code can't add it with our PAW files that hold 4f electrons in the core."], "caution": "Some of these results are doubtful; see the notes after them.", "structure": {"cell": {"a": 6.511}, "sites": [["Tm", "4a", 0, 0, 0], ["Pt", "4c", 0.25, 0.25, 0.25], ["Sb", "4b", 0.5, 0.5, 0.5]], "relaxed_in": "r²SCAN", "starting_structure": "a calculated one from the Materials Project"}, "values": {"has_imaginary_modes": false, "highest_frequency_cm-1": 176, "optical_frequencies_at_gamma_cm-1": [132, 132, 132, 150, 150, 150], "frequencies_at_zone_boundary_cm-1": {"L": [66, 66, 102, 129, 129, 136, 146, 146, 160], "X": [82, 82, 96, 106, 106, 107, 165, 165, 176]}, "dispersion_cm-1": {"(ζ, 0, 0)": {"ζ = 0": [0, 0, 0, 132, 132, 132, 150, 150, 150], "ζ = 1/4*": [28, 28, 50, 129, 129, 138, 144, 153, 153], "ζ = 1/2": [52, 52, 85, 123, 123, 128, 153, 159, 159], "ζ = 3/4*": [71, 71, 98, 111, 114, 114, 163, 163, 169], "ζ = 1": [82, 82, 96, 106, 106, 107, 165, 165, 176]}, "(ζ, ζ, 0)": {"ζ = 0": [0, 0, 0, 132, 132, 132, 150, 150, 150], "ζ = 1/4*": [38, 39, 67, 126, 135, 136, 144, 150, 156], "ζ = 1/2": [64, 69, 98, 110, 129, 141, 146, 149, 167], "ζ = 3/4*": [78, 82, 96, 102, 113, 122, 158, 162, 174], "ζ = 1": [82, 82, 96, 106, 106, 107, 165, 165, 176]}, "(ζ, ζ, ζ)": {"ζ = 0": [0, 0, 0, 132, 132, 132, 150, 150, 150], "ζ = 1/8*": [24, 24, 44, 131, 132, 132, 149, 149, 151], "ζ = 1/4*": [45, 45, 80, 131, 132, 132, 148, 148, 155], "ζ = 3/8*": [60, 60, 98, 131, 131, 133, 146, 146, 159], "ζ = 1/2": [66, 66, 102, 129, 129, 136, 146, 146, 160]}}, "density_of_states": {"bin_width_cm-1": 10, "percent_of_modes": [0, 0, 0, 1, 2, 3, 7, 9, 3, 7, 8, 8, 10, 9, 8, 12, 11, 3]}, "mean_frequency_cm-1": 118, "mean_frequency_by_element_cm-1": {"Tm": 121, "Pt": 97, "Sb": 138}, "debye_temperature_of_the_mean_frequency_K": 227, "widest_gap_cm-1": 0, "zero_point_energy_meV_per_atom": 22.0, "vibrational_free_energy_meV_per_atom": {"50 K": 21, "100 K": 16, "200 K": -10, "298 K": -47, "600 K": -204, "1000 K": -472}, "vibrational_entropy_J_per_K_mol_atoms": {"50 K": 5.4, "100 K": 16.1, "200 K": 31.2, "298 K": 40.7, "600 K": 57.9, "1000 K": 70.6}, "isochoric_heat_capacity_J_per_K_mol_atoms": {"50 K": 10.8, "100 K": 19.5, "200 K": 23.4, "298 K": 24.2, "600 K": 24.8, "1000 K": 24.9}, "isochoric_specific_heat_at_298_K_J_per_g_K": 0.15, "mean_on_site_force_constant_N_per_m": {"Tm": 157, "Pt": 119, "Sb": 142}, "rms_displacement_along_one_axis_at_298_K_Å": {"Tm": 0.07, "Pt": 0.077, "Sb": 0.069}, "rms_displacement_along_one_axis_at_0_K_Å": {"Tm": 0.031, "Pt": 0.032, "Sb": 0.033}}, "ground_state": {"method": "r²SCAN", "program": "our DFT code", "energy_above_hull_meV_per_atom": 0, "magnetic_order_without_4f_moments": "none"}, "notes_on_the_results": {"notes": ["With so small a gap the electrons are smeared by 0.15 eV, as a metal's are, which can put some of them across it.", "The band gap in r²SCAN is too small for Born charges, so the LO–TO splitting is left out near Γ, and the top of each band of modes may be too low. So may the highest frequency, and any gap between the bands may be too wide or not be real.", "The zone's boundary is listed only where a wave doubles the cell. The softest mode there has 64% of its kinetic energy on Pt and 27% on Tm, and moves the atoms mostly across the wavevector. Pt moves furthest.", "The spectrum has no gap wider than 6 cm⁻¹.", "The remaining notes are on the crystal's structure and ground state.", "Without spin–orbit coupling, a narrow gap in r²SCAN of a compound of Sb, Te, Hg or Tl can be too wide as well as too narrow."]}, "run_times": {"this_property": ["Our DFT code, r²SCAN single point (3 atoms, 3,456 k-points): 14 s on 4 vCPUs (AMD EPYC).", "Our DFT code, r²SCAN single point, 14 runs: from 23 s (3 atoms, 3,456 k-points) to 2.0 min (12 atoms, 864 k-points) on 16 vCPUs (AMD EPYC), summing to 17 min.", "phonopy, phonon spectrum and thermal properties from given force constants (3 atoms): 2 s on 4 vCPUs (AMD EPYC).", "phonopy, phonon density of states from given force constants (3 atoms): 2 s on 4 vCPUs (AMD EPYC).", "phonopy, phonon dispersion from given force constants (3 atoms): 2 s on 4 vCPUs (AMD EPYC).", "Together these used 4.6 vCPU-hours."]}}